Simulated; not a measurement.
{"formula": "Cu4OF6", "space_group": "P1", "property": "refractive index and optical absorption", "method": {"name": "r²SCAN by independent particles, moved to HSE06's gap, without excitons, local fields, phonons or spin–orbit coupling", "program": "dft", "known_error": "We have no test on magnets, and in our tests on 54 other crystals with direct gaps over 1.2 eV, it missed the refractive index measured below the gap by 3% on average."}, "notes": ["The onsets share the error of HSE06's gap. In our tests on nine magnetic oxides of copper, HSE06's gap was always wider than the measured one, by 1.4 eV on average.", "The remaining notes are on the crystal's structure and ground state.", "r²SCAN can choose the wrong magnetic order, or give one to a crystal that really has none."], "caution": "Some of these results are doubtful; see the notes after them.", "structure": {"cell": {"a": 5.395, "b": 6.784, "c": 6.818, "alpha": 90.59, "beta": 94.88, "gamma": 94.71}, "sites": [["Cu", "1a", 0, 0, 0], ["Cu", "1a", 0.0329, 0.0068, 0.4945], ["Cu", "1a", 0.1455, 0.5203, 0.5119], ["Cu", "1a", 0.2096, 0.514, 0.0129], ["Cu", "1a", 0.4998, 0.2643, 0.7381], ["Cu", "1a", 0.5323, 0.7576, 0.7441], ["Cu", "1a", 0.6441, 0.7761, 0.2584], ["Cu", "1a", 0.7122, 0.2758, 0.2537], ["O", "1a", 0.3405, 0.5065, 0.762], ["O", "1a", 0.8442, 0.0241, 0.2426], ["F", "1a", 0.0307, 0.5308, 0.2398], ["F", "1a", 0.1566, 0.984, 0.7608], ["F", "1a", 0.2137, 0.2333, 0.0487], ["F", "1a", 0.3114, 0.2095, 0.4835], ["F", "1a", 0.3413, 0.772, 0.488], ["F", "1a", 0.3564, 0.7908, 0.0621], ["F", "1a", 0.5297, 0.5026, 0.2694], ["F", "1a", 0.6568, 0.024, 0.7206], ["F", "1a", 0.7087, 0.3081, 0.9734], ["F", "1a", 0.8134, 0.7448, 0.9448], ["F", "1a", 0.8413, 0.7509, 0.509], ["F", "1a", 0.8552, 0.325, 0.5303]], "relaxed_in": "r²SCAN", "starting_structure": "a calculated one from the Materials Project"}, "values": {"refractive_index_at_long_wavelengths": 1.72, "electronic_permittivity": 2.97, "refractive_index_at_589_nm": 1.76, "refractive_index_at_589_nm_by_polarisation": {"at 15° from a": 1.67, "at 36° from b": 1.8, "at 40° from c": 1.81}, "birefringence_at_long_wavelengths": 0.117, "birefringence_at_589_nm": 0.133, "abbe_number": 25, "onset_of_direct_absorption_at_1_per_μm_eV": 4.14, "onset_above_band_gap_eV": 0.02, "onset_of_direct_absorption_at_10_per_μm_eV": 4.46, "direct_absorption_at_589_nm_per_μm": 0, "efficiency_of_an_ideal_solar_cell_0.5_μm_thick_by_direct_absorption_percent": 0.0}, "ground_state": {"method": "r²SCAN", "program": "dft", "energy_above_hull_meV_per_atom": 40, "magnetic_order": "ferrimagnetic"}, "notes_on_the_results": {"notes": ["Every transition is moved up by 2.86 eV, which makes the least direct gap 4.13 eV, as in HSE06. That is also its band gap, to within 0.02 eV.", "The transition across r²SCAN's least direct gap, at Γ, is forbidden or nearly so: its Kane energy 2|p|²/m is under 0.01 eV. No transition at that point up to 3.0 eV higher has a mean Kane energy of 1 eV.", "Some polarisation reaches 1 per μm at 4.13 eV, and at 4.22 eV all of them do, a spread of 0.09 eV. The first polarisation lies at 33° from a and the last at 37° from c, 86° apart.", "Up to 11 eV, the mean ε₂, smoothed by 0.1 eV, has peaks of 2.5 at 5.1 eV, 2.5 at 5.7 eV and 1.6 at 8.5 eV.", "The shift exceeds the gap that it corrects, so the strength of the absorption near the edge is uncertain. Where that absorption is strong, the index is uncertain too, even at long wavelengths. In a magnet one shift for all transitions is crude, and those within an ion's own shell, which colour many such crystals, are missing.", "The remaining notes are on the crystal's structure and ground state.", "The crystal's relaxation moved far from the starting structure.", "The crystal's structure is within 0.1 Å of space group Cc.", "The crystal's relaxation began in space group P4_2/nmc with 22 atoms in the primitive cell, and didn't keep that symmetry.", "Without a U, the gap in r²SCAN of a compound with moments on an open d shell can be several times too narrow."]}, "run_times": {"this_property": ["HSE06 single point with band energies (22 atoms, 36 k-points, bands at 8 k-points, spin-polarised): 2.4 min on 16 vCPUs (AMD EPYC).", "r²SCAN single point with independent-particle optics (22 atoms, 160 k-points, 80-point k-mesh for the optics, 183 bands, k·p interpolation between the k-points, spin-polarised): 2.2 min on 16 vCPUs (AMD EPYC).", "r²SCAN single point with independent-particle optics (22 atoms, 160 k-points, 1 k-point for the optics, 28 empty bands, spin-polarised): 3.7 min on 16 vCPUs (AMD EPYC).", "Together these used 2.2 vCPU-hours."]}}